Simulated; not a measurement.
{"formula": "Ti4MoAu3", "space_group": "P4/mmm", "property": "magnetocrystalline anisotropy and orbital moments", "method": {"name": "r²SCAN with spin–orbit coupling, in the projected form, by second variation, summed by tetrahedra", "program": "dft", "known_error": "On 20 ferromagnetic metals in our tests, given their measured structures and orders, it had the measured easy direction for 16 and the anisotropy constant within a factor of two for 10, but another order can reverse its sign. r²SCAN has no unique form for spins that can tilt. On 60 random magnets with small cells, in the DFT code but with smearing, older PAW data and coarser k-meshes, the spin–orbit part in its multicollinear form, which we trust less, differed from the projected form's by a median of 21%, and had the other sign for 6. In the projected form, second variation came within 10% of self-consistent runs for 56 of the 58 of those that had both."}, "notes": ["The anisotropy field is 2K/M, the magnetic hardness is √(K/μ₀M²), and the bound on the energy product is for a coercivity as large as that field.", "With so heavy an element, second variation can be a third off a self-consistent result.", "The anisotropy is for 0 K, and includes the dipolar energy. We haven't tested the orbital moments against measurements.", "An element's sites are numbered as they come in the structure.", "The remaining notes are on the crystal's structure and ground state.", "r²SCAN can give a metal moments that are too large, or that the real one lacks, and can choose the wrong order."], "structure": {"cell": {"a": 3.175, "c": 13.338}, "sites": [["Ti", "2g", 0, 0, 0.1108], ["Ti", "2g", 0, 0, 0.3702], ["Mo", "1c", 0.5, 0.5, 0], ["Au", "1d", 0.5, 0.5, 0.5], ["Au", "2h", 0.5, 0.5, 0.237]], "relaxed_in": "r²SCAN", "starting_structure": "a calculated one from the Alexandria database"}, "values": {"anisotropy_constant_MJ_per_m3": 3.13, "anisotropy_energy_meV_per_magnetic_atom": 1.3, "easy_axis": "c", "direction_is_clear_of_the_k_point_error": true, "anisotropy_field_T": 33, "magnetic_hardness_parameter": 8.23, "bound_on_the_energy_product_kJ_per_m3": 12, "spin_magnetisation_T": 0.24, "orbital_moments_μB": {"spins along c": {"Ti1": -0.006, "Ti2": 0.027, "Mo": 0.0, "Au1": 0.011, "Au2": 0.006}, "spins along a": {"Ti1": -0.004, "Ti2": 0.026, "Mo": -0.004, "Au1": 0.006, "Au2": 0.009}}}, "ground_state": {"method": "r²SCAN", "program": "dft", "energy_above_hull_meV_per_atom": 53, "magnetic_order": "ferromagnetic"}, "notes_on_the_results": {"notes": ["Spin–orbit coupling is added to the collinear state by second variation. In r²SCAN the spin moments within atomic spheres are Ti2 1.01, Au1 0.08, Au2 0.05 μB.", "The easy axis is c. Spins at right angles to it, along a, cost 1.31 meV per magnetic atom more, so K = 3.13 MJ/m³, to within about 0.41 from the k-points and how they are summed.", "In meV per magnetic atom, the energy along a less that along c is made of +0.98 from spin–orbit coupling in second variation with smearing, +0.34 from removing the smearing and −0.01 from the dipolar fields between the atoms (without a sample's shape). Half the change in each element's spin–orbit energy is Ti −0.04, Mo +0.07, Au +0.53. That splits what two elements cause together equally between them, and would add up to the first part if second order were exact. Here the shares add up to +0.56, which is far from it, so they are at best a rough guide to which element causes the anisotropy.", "Orbital moments are means over a site's atoms, projected on orthogonalised (Löwdin) atomic orbitals, in second variation, and positive where parallel to the atom's spin.", "The dipolar part is summed over the spin density of the run without spin–orbit coupling. It leaves out each atom's field on itself, taking an atom to be all the points that lie nearest to it.", "In its projected form, r²SCAN sees the spin density only along the direction that is being tested, so a tilt of the spins away from that direction has no exchange field.", "The finest k-mesh has 7,776 points. The directions' energies are summed on it by tetrahedra, which have no smearing but converge more slowly with the k-mesh. The density, the spin and orbital moments and the elements' shares have a Gaussian smearing of 0.1 eV. The PAW data and the cutoff, of 495 eV, are the defaults of the DFT code."]}, "run_times": {"this_property": ["r²SCAN single point (8 atoms, 288 k-points, spin-polarised): 38 s on 4 vCPUs (Intel Xeon).", "NumPy and SciPy, dipolar sum over the spin density: 5 s on 4 vCPUs (Intel Xeon).", "r²SCAN single point with force-theorem magnetic anisotropy, continued from the converged state, 2 runs (8 atoms, 288 k-points, spin-polarised): 3.9 min (2,304-point k-mesh for the non-self-consistent bands) and 8.7 min (7,776-point k-mesh for the non-self-consistent bands) on 4 vCPUs (Intel Xeon).", "Together these used 53 vCPU-minutes."]}}